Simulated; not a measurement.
{"series": "The residual resistivity of Cu (fcc) with Re on sites of Cu", "what_changes": "their number", "about": "These values are gathered from the members' own records, and the series may have further members that aren't given here. A pair of members is compared in the methods that have both. The methods disagree on it if two put it in opposite orders, each by more than any stated margin, and it's otherwise too close to tell if one is within that margin. Signs are counted likewise. A percentage is null where the mean size is within the margin. Agreement between methods doesn't show that they're right.", "quantities": [{"quantity": "the residual resistivity, in µΩ·cm", "methods_and_checks": ["The Kubo–Greenwood formula on plane-wave DFT in VASP, with our own extrapolation from an added scattering rate η to none, in three random supercells of about 200 sites, with their atoms at rest after relaxations by a learned potential and then PBEsol. The cells' scatter leaves a value unsure by several per cent or more, in all the methods alike, so close members' order is unsure. We didn't calculate whether a crystal would hold so much disorder. We compared about 680 of our results with about 3 defects for each 100 sites, in PBEsol, with the dilute limit by another method and program, which they needn't match exactly. In hosts with ample carriers, about 530 defects with no spin gave a median of 0.99 times that limit, with four fifths between 0.78 and 1.22 times, and all between 0.3 and 2.5. Another 70 weak scatterers, whose limit is under 5 µΩ·cm, gave 0.8 to 2.3 times, and 34 that were run with spin 0.2 to 1.9. In semimetals and other hosts with few carriers, 46 gave 0.1 to 3.3 times. That leaves out the cases that we call unresolved and ten whose guests lay in another place, and no larger amount was compared. The functionals share these errors, so their spread is no bound on them. This method narrowly passed its lab check on crystals. r²SCAN (or PBEsol, for three with moments) was off by a factor of 1.32 on average, where our limit for passing is 1.35, against the measured residual resistivities of 21 crystals with 2 to 26% of vacancies or solutes. It gave 0.6 to 1.3 times the measured value, but 3.5 times for one nitride whose perfect crystal is unstable. It put in the right order all ten pairs that differ only in amount, and whose measured values differ by over 20%. None had interstitials or exchanged atoms, and none was of NiAl, TiN, Ru, Mo, Rh or Ir."], "members": [{"member": "2.9 for each 100 of all its sites", "r²SCAN": 37.5, "PBEsol": 37.6, "LDA": 37.5}, {"member": "12.0 for each 100 of all its sites", "r²SCAN": 149.0, "PBEsol": 145.0, "LDA": 144.0}], "agreement": {"margin": 2.0, "all methods": {"on_each_member's_sign": {"agree": 2, "disagree": 0}, "on_each_pair's_order": {"agree": 1, "disagree": 0}}, "PBEsol against r²SCAN": {"on_each_member's_sign": {"agree": 2, "disagree": 0}, "on_each_pair's_order": {"agree": 1, "disagree": 0}, "mean_difference": -1.95, "mean_absolute_difference_as_percent_of_the_mean_size": 2.2, "mean_absolute_difference_in_changes_between_members_as_percent_of_their_mean_size": 3.7}, "LDA against r²SCAN": {"on_each_member's_sign": {"agree": 2, "disagree": 0}, "on_each_pair's_order": {"agree": 1, "disagree": 0}, "mean_difference": -2.5, "mean_absolute_difference_as_percent_of_the_mean_size": 2.7, "mean_absolute_difference_in_changes_between_members_as_percent_of_their_mean_size": 4.5}}}]}